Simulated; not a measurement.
{"step": "cyclo[CCH2CH2CHCHCHCH2CH]* + O* → cyclo[CCH2CH2CCHCH2CHCH]* + OH*", "face": "Ir(100)", "about": "Part of a network of reactions for the thermal atomic layer deposition of Ir on itself. The slab was cut from the crystal at rev-vdW-DF2's lattice (a = 3.859 Å), and is 7.7 Å thick, with its lowest 60% of atoms held. In rev-vdW-DF2 its surface energy is 22% above that of the lowest face that was tried, (111). In rev-vdW-DF2's tests of this slab with Cl, CO and an adatom, a finer k-mesh than the energies' moved an energy of adsorption by up to 0.009 eV (0.5%), a wider cell (where the site was the same) by 0.02 eV (0.9%), and more held layers by 0.06 eV (3.3%), where the percentages are of those energies' mean size. This face is as it was cut. A real clean Ir(100) takes on a denser, nearly hexagonal top layer, which many adsorbates undo, and which wasn't calculated.", "method": "Plane-wave PAW DFT in our DFT code. rev-vdW-DF2 made the structures and vibrations, from starts that learned potentials proposed, and r²SCAN+rVV10, optB88-vdW and RPBE are single points on those structures. optB88-vdW is close kin to rev-vdW-DF2, so their agreement shows little, and RPBE has no dispersion, so it binds large fragments too weakly. A star marks what is adsorbed. Each fragment is alone in its cell on a clean face, where a film that grows is crowded and rough. Energies are electronic, with no zero-point energy unless they say so. The slab is Ir80, with its lowest 48 atoms held, in a cell of 1.19 nm² by 25 Å, with a dipole correction. Its k-mesh is 2×2 shifted for structures and 3×3 shifted for energies, which are extrapolated from a Gaussian smearing of 0.2 eV. Each energy had a search for lower electronic states. rev-vdW-DF2's also tested for a magnet, and the other methods have spin only where it found one. Wavenumbers are with the slab held still, so by the reduced mass the stretch of a bond to one of its atoms is too low, by up to about half where that atom is much the lighter. Reactants and products are each at their lowest found, and apart, from runs that aren't among those timed here. Atoms count as bonded within 1.22 times the sum of their covalent radii plus 0.1 Å, and hollows of different stacking aren't told apart.", "search": "The learned potential PET-MAD began 18 scans and 40 guesses with the bonds half made, and refined the lowest, which it also tried at 24 other places. Another learned potential climbed from 32 copies of the lowest tops. DFT tried 2 of the lowest paths, and a lower one may exist. Moves between sites and conformers are taken to be faster than the step. One calculator jumped between all these structures, which is the likely cause of any warning on its trajectory's energy.", "known_errors": ["Against 15 barriers of small molecules on Ru, Rh, Ir and NiAl, derived from measurements (three are those of functionals that match molecular beams, one of them RPBE), the mean absolute error was 0.41 eV (46% of the mean size) in rev-vdW-DF2, 0.50 (55%) in r²SCAN+rVV10, 0.35 (39%) in optB88-vdW and 0.16 (18%) in RPBE. On average rev-vdW-DF2 put the 7 from the gas 0.56 eV (77%) too low, the 5 splittings on the surface 0.29 eV (31%) too low and the 3 recombinations 0.28 eV (22%) too high. In rev-vdW-DF2, 29 differences between them of over 0.2 eV (0.87 on average) were 58% off, and 86% had the right sign. So rev-vdW-DF2 missed our pass mark (0.2 eV and 25%, with differences under 50% off and 85% right in sign). RPBE met it. Trends between faces are barely tested. No measured case had a halogen, a precursor or a large ligand, or was on Mo or a silicide.", "A random 162 steps were searched again on PET-MAD alone, about three times as hard and from another seed. In rev-vdW-DF2 its top was over 0.1 eV lower (about 14% of a typical barrier) in 24, and that much higher in 11. Only 10 of the lower ones were converged saddles that lead to the products, and those were at most 0.5 eV lower.", "As a test of the program alone, VASP made r²SCAN+rVV10 single points on the same structures for 1099 steps of smaller fragments without spin. Its barriers differed from our DFT code's by a mean 0.004 eV (0.6% of their mean size), and by at most 0.03."], "outcome": "The top is a saddle that was converged on DFT's forces, with a negative curvature along its mode. DFT relaxations from its two sides gave the structures before and after it. Those could stop at 0.05 eV/Å, so either may be a shelf and no true minimum.", "top_above_the_reactants_eV": {"rev-vdW-DF2": 0.78, "r²SCAN+rVV10": 0.84, "optB88-vdW": 0.93, "RPBE": 1.04, "range": "0.26 eV, 29% of their mean size (0.15 eV without RPBE)"}, "reaction_energy_eV": {"rev-vdW-DF2": -0.38, "r²SCAN+rVV10": -0.57, "optB88-vdW": -0.17, "RPBE": -0.15, "range": "0.42 eV, 132% of their mean size (0.40 eV without RPBE)", "signs": "agree"}, "rates": {"about": "By transition-state theory, at kT/h over the highest in free energy of the top and the two sides, with no tunnelling, diffusion or count of equivalent paths. Where two fragments meet, a constant is per site, and is to be multiplied by both coverages. The adsorbate's atoms vibrate harmonically on a rigid slab, with imaginary modes and those under 50 cm⁻¹ raised to that, which understates the entropy of what is loosely bound.", "°C": [200, 300, 400], "forward": {"rev-vdW-DF2_zero_point_change_to_the_top_eV": -0.23, "rev-vdW-DF2_prefactor_over_the_top_at_300_°C_per_s": "1.7e+12", "log10_rate_constant_per_s": {"rev-vdW-DF2": [6.4, 7.4, 8.2], "r²SCAN+rVV10": [5.7, 6.9, 7.7], "optB88-vdW": [4.8, 6.1, 7.1], "RPBE": [3.6, 5.1, 6.2], "range": [2.8, 2.3, 2.0], "range_without_RPBE": [1.6, 1.3, 1.1]}}, "backward": {"rev-vdW-DF2_zero_point_change_to_the_top_eV": -0.14, "rev-vdW-DF2_prefactor_over_the_top_at_300_°C_per_s": "5.2e+12", "log10_rate_constant_per_s": {"rev-vdW-DF2": [1.8, 3.7, 5.1], "r²SCAN+rVV10": [-0.8, 1.6, 3.3], "optB88-vdW": [2.5, 4.3, 5.6], "RPBE": [1.5, 3.5, 4.9], "range": [3.3, 2.7, 2.3], "range_without_RPBE": [3.3, 2.7, 2.3]}}}, "in_rev-vdW-DF2": {"apart": {"cyclo[CCH2CH2CHCHCHCH2CH]*": "C to 1 Ir (×5)", "O*": "O to 2 Ir", "cyclo[CCH2CH2CCHCH2CHCH]*": "C to 2 Ir (×3); C to 1 Ir (×2); H to 1 Ir", "OH*": "O to 2 Ir"}, "along_the_path": {"before": {"eV_against_the_top_on_the_structures_mesh": -0.73, "parting_C11–H12_Å": 1.1, "forming_H12–O19_Å": 2.08, "bonded": "C to 2 Ir; C to 1 Ir (×4); O to 2 Ir"}, "top": {"eV_against_the_top_on_the_structures_mesh": 0.0, "parting_C11–H12_Å": 1.41, "forming_H12–O19_Å": 1.23, "bonded": "C to 2 Ir; C to 1 Ir (×4); O to 2 Ir"}, "after": {"eV_against_the_top_on_the_structures_mesh": -1.01, "parting_C11–H12_Å": 3.11, "forming_H12–O19_Å": 0.98, "bonded": "C to 2 Ir (×3); H to 1 Ir; C to 1 Ir (×2); O to 2 Ir"}}, "at_the_top": {"bonds_to_the_slab_Å": {"C1–Ir(s)": [2.1, 2.18], "C2–Ir(s)": [2.12], "C7–Ir(s)": [2.16], "C9–Ir(s)": [2.17], "C11–Ir(s)": [2.01], "O19–Ir(s)": [2.04, 2.04]}, "own_bonds_Å": {"C1–C2": 1.46, "C2–C4": 1.54, "C4–C7": 1.55, "C7–C9": 1.52, "C9–C11": 1.49, "C11–C13": 1.52, "C1–C16": 1.51, "C13–C16": 1.56, "H12–O19": 1.23}, "bader_charge_e": -0.94, "bader_charges_e": {"C1": -0.22, "C2": -0.11, "C4": 0.05, "C7": -0.1, "C9": -0.1, "C11": -0.27, "C13": 0.04, "C16": 0.04, "O19": -0.84}, "work_function_eV": {"clean": 5.81, "with_it": 4.73}, "d_band_centre_of_the_bonded_atoms_when_clean_eV": -2.02, "largest_move_of_a_slab_atom_Å": 0.15, "wavenumbers_cm-1": "1522i 115 170 188 229 253 282 309 347 355 382 415 421 455 499 504 575 601 633 661 723 771 795 819 846 871 913 943 960 981 1004 1049 1097 1131 1146 1159 1180 1197 1208 1231 1243 1278 1289 1300 1323 1366 1391 1423 2577 2823 2887 2895 2903 2922 2937 2960 2967", "structure_Å": "C1 0.00 0.00 1.70; C2 1.07 0.94 2.01; H3 0.76 2.00 2.11; C4 2.38 0.64 2.77; H5 2.17 0.23 3.78; H6 2.84 1.63 2.93; C7 3.48 -0.22 2.09; H8 4.43 0.00 2.61; C9 3.35 -1.73 1.98; H10 4.07 -2.25 2.64; C11 2.01 -2.37 1.91; H12 2.37 -3.74 1.84; C13 0.97 -2.12 2.99; H14 0.52 -3.09 3.29; H15 1.46 -1.71 3.89; C16 -0.23 -1.23 2.56; H17 -0.98 -1.90 2.05; H18 -0.76 -0.88 3.47; O19 2.65 -4.90 1.54; Ir(s) -1.37 0.34 0.14; Ir(s) 1.33 0.31 0.01; Ir(s) 4.01 0.33 0.07; Ir(s) 4.07 -2.33 0.02; Ir(s) 1.36 -2.41 0.01; Ir(s) 1.26 -5.16 0.06; Ir(s) 4.08 -5.11 0.11"}}, "run_times": ["a search for a fragment's poses with the learned potential PET-MAD (98 atoms): 770 s on 16 vCPUs (AMD EPYC).", "a search for a step's saddles with the learned potential PET-MAD (99 atoms): 2,088 s on 16 vCPUs (AMD EPYC).", "rev-vdW-DF2 search for a saddle and its ends in our DFT code, with the learned potential PET-MAD choosing the steps (99 atoms): 1,417 s on 16 vCPUs (Intel Xeon).", "rev-vdW-DF2 relaxation of a slab in our DFT code (80 atoms): 58 s on 16 vCPUs (Intel Xeon).", "rev-vdW-DF2 single point on a slab in our DFT code, with a search for lower electronic states, 3 runs (80 to 99 atoms): 29 to 641 s each on 16 vCPUs (AMD EPYC).", "r²SCAN+rVV10 single point on a slab in our DFT code, with a search for lower electronic states, 2 runs (80 to 99 atoms): 193 to 245 s each on 16 vCPUs (AMD EPYC).", "optB88-vdW single point on a slab in our DFT code, with a search for lower electronic states, 2 runs (80 to 99 atoms): 49 to 239 s each on 16 vCPUs (AMD EPYC, Intel Xeon).", "RPBE single point on a slab in our DFT code, with a search for lower electronic states, 2 runs (80 to 99 atoms): 56 to 168 s each on 16 vCPUs (AMD EPYC, Intel Xeon).", "searches for saddles and their ends with a learned potential, and not DFT (99 atoms): 5 s on one shared H100.", "rev-vdW-DF2 force constants of an adsorbate by finite differences in our DFT code, 4 runs (99 atoms): 617 to 1,119 s each on 16 vCPUs (AMD EPYC, Intel Xeon)."]}